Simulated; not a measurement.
{"formula": "Y3AsTe2", "space_group": "C2/m", "property": "relaxed structure and formation energy", "method": {"name": "r²SCAN+rVV10", "program": "dft"}, "notes": ["A learned potential took the relaxation's first steps, and DFT finished it. No distortion of lower symmetry was looked for, except any that an order of spins or orbitals brings, so the crystal may be unstable against one.", "The values with spin–orbit coupling rest on a further run, with no atom moved. All the others leave it out.", "The hull is built from a list of measured and predicted phases of these elements, in the same method. Most of those were relaxed by a learned potential and then loosely by DFT, which in a few left the potential's cell as it was.", "In our tests the cohesive energies of 22 transition metals missed by 0.4 eV per atom on average, and a compound carries its elements' errors in proportion.", "The states at the Fermi level are averaged over about 0.1 eV.", "A label such as Y1 counts that element's sites, in the structure's order.", "The formation energy is relative to hcp Y (ferromagnetic in r²SCAN+rVV10, unlike the real metal; the moments lower that metal by about 40 meV per Y atom), grey As and trigonal Te.", "Our list of phases has no other structure of this formula, so none was compared."], "structure": {"cell": {"a": 7.354, "b": 12.71, "c": 7.468, "beta": 109.11}, "sites": [["Y", "4i", 0.281, 0, 0.7805], ["Y", "8j", 0.2475, 0.3236, 0.7754], ["As", "4g", 0, 0.3319, 0], ["Te", "2a", 0, 0, 0], ["Te", "2d", 0, 0.5, 0.5], ["Te", "4h", 0, 0.16, 0.5]], "relaxed_in": "r²SCAN+rVV10", "before_relaxation": {"source": "a calculated one from the Alexandria database", "space_group": "C2/m", "cell": {"a": 7.397, "b": 12.787, "c": 7.508, "beta": 109.15}, "sites": [["Y", "4i", 0.2816, 0, 0.7805], ["Y", "8j", 0.2469, 0.3233, 0.7751], ["As", "4g", 0, 0.3317, 0], ["Te", "2a", 0, 0, 0], ["Te", "2d", 0, 0.5, 0.5], ["Te", "4h", 0, 0.1597, 0.5]]}}, "values": {"formation_energy_eV_per_atom": -1.705, "energy_above_hull_meV_per_atom": 12, "cohesive_energy_eV_per_atom": 5.22, "band_gap_eV": 0.0, "states_at_fermi_level_per_eV_per_atom": 0.4, "unenhanced_sommerfeld_coefficient_mJ_per_K2_per_mol_of_atoms": 0.95, "density_g_per_cm3": 6.01, "volume_Å3_per_atom": 27.48, "magnetic_order": "none", "formation_energy_with_spin_orbit_eV_per_atom": -1.699, "band_gap_with_spin_orbit_eV": 0.0, "states_at_fermi_level_with_spin_orbit_per_eV_per_atom": 0.4, "dimensions_of_bonding": 3, "is_polar": false, "nearest_neighbours_Å": {"Y–As": 2.85, "Y–Te": 3.03}, "neighbours": {"Y1": "2 As at 2.85 Å and 4 Te (2 at 3.03 and 2 at 3.16 Å) [YAs₂Te₄ octahedron, angles 80 to 97°]", "Y2": "2 As at 2.85 Å and 4 Te at 3.04 to 3.20 Å [YAs₂Te₄ octahedron, angles 82 to 96°]", "As": "6 Y at 2.85 Å", "Te1": "6 Y (2 at 3.03 and 4 at 3.04 Å)", "Te2": "6 Y (2 at 3.03 and 4 at 3.18 Å)", "Te3": "6 Y (2 at 3.07, 2 at 3.16 and 2 at 3.20 Å)"}, "shortest_distances_of_other_pairs_Å": {"Y–Y": 3.77}, "lowest_mixture_of_other_formulas": [{"formula": "Y2AsTe", "space_group": "P6_3/mmc", "share_of_atoms": 0.667, "formation_energy_eV_per_atom": -1.787, "structure_is_by_analogy": true}, {"formula": "YTe", "space_group": "P6_3/mmc", "share_of_atoms": 0.333, "formation_energy_eV_per_atom": -1.578, "structure_is_by_analogy": true}], "energy_above_that_mixture_meV_per_atom": 12}, "notes_on_the_results": {"notes": ["Through its 2 As and 4 Te, each Y shares edges with 12 Y, and corners with 6 Y (Y–As/Te–Y 173 to 180°).", "The YTe in the mixture lies 35 meV per atom below a measured form, which is in space group Fm-3m (COD 9008769).", "The relaxed crystal is itself among the listed phases, one from Alexandria.", "No lower state came from starting with parallel spins."], "on_the_method": {"known_error": "On compounds with a large volume per atom in our tests, it missed measured formation enthalpies by 0.06 eV per atom and volumes by 1.7% on average. Its competing phases and elements may have used any of our builds. Put on one zero, their energies agreed within 0.13 meV per atom in nine of ten, but about one magnetic run in fifty ended in another state."}}, "run_times": {"relaxation_and_ground_state": ["The learned potential PET-MAD, first guess at the structure, which DFT may not use (12 atoms): 10 s on 4 vCPUs (Intel Xeon).", "r²SCAN+rVV10 single point (12 atoms, 3×3×3 k-mesh, spin-polarised): 21 s on 4 vCPUs (Intel Xeon).", "r²SCAN+rVV10 single point, 4 runs (12 atoms): from 13 s (96 k-points, light settings) to 17 s (96 k-points, spin-polarised, light settings) on 16 vCPUs (Intel Xeon), summing to 58 s.", "r²SCAN+rVV10 relaxation (12 atoms, 5×5×5 k-mesh, 5 steps): 18 s on 16 vCPUs (Intel Xeon).", "r²SCAN+rVV10 single point with band energies (12 atoms, 135 k-points, bands at 209 k-points): 45 s on 16 vCPUs (Intel Xeon).", "r²SCAN+rVV10 single point with density of states (12 atoms, 63 k-points, 504-point k-mesh for the density of states): 19 s on 16 vCPUs (Intel Xeon).", "r²SCAN+rVV10+SOC single point with density of states (12 atoms, 63 k-points, 504-point k-mesh for the density of states): 69 s on 16 vCPUs (Intel Xeon).", "Together these used 58 vCPU-minutes."]}}